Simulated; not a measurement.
{"formula": "Y3RhAg2", "space_group": "P-3m1", "property": "Bader charges", "method": {"name": "r²SCAN, with Bader's analysis of the density", "program": "our DFT code", "known_error": "In our tests on over 100 crystals, our DFT code's and VASP's mean charges of an element differed by 0.01 e in the median, and by about 0.3 e at most, in perchlorates, where our DFT code's match a calculation with all the electrons."}, "notes": ["A Bader charge is not an oxidation state: in a salt it's usually smaller, and in an alloy it also counts how the atoms share the space.", "Our own script averages the atoms' charges, and gives any maximum of the density on a bond between two like atoms of a non-metal or metalloid to those atoms.", "Electrons between the atoms, as in an electride, count as an atom's unless the density has a maximum there."], "caution": "The crystal's structure or ground state is in some doubt; see the notes after the results.", "structure": {"cell": {"a": 5.004, "c": 6.195}, "sites": [["Y", "1a", 0, 0, 0], ["Y", "2d", "1/3", "2/3", 0.3503], ["Rh", "1b", 0, 0, 0.5], ["Ag", "2d", "1/3", "2/3", 0.8459]], "relaxed_in": "r²SCAN", "starting_structure": "a calculated one from the Alexandria database"}, "values": {"mean_charges_e": {"Y": 1.6, "Rh": -2.08, "Ag": -1.36}, "mean_basin_volumes_Å3": {"Y": 16.2, "Rh": 30.9, "Ag": 27.4}}, "ground_state": {"method": "r²SCAN", "program": "our DFT code", "energy_above_hull_meV_per_atom": 13, "magnetic_order": "none"}, "notes_on_the_results": {"notes": ["The remaining notes are on the crystal's structure and ground state.", "Another structure of this formula, one built by analogy with a form of Y₃RhPd₂, in space group Cmmm, lies 7 meV per atom below the crystal."]}, "run_times": {"this_property": ["Our DFT code, r²SCAN single point with Bader charges (6 atoms, 800 k-points): 29 s on 4 vCPUs (Intel Xeon)."]}}